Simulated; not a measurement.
{"kind": "a ferroelectric domain wall's energy and its barrier to moving", "material": "ZnO", "phase": "wurtzite (P6₃mc), whose non-polar parent has flat hexagonal layers. That phase is assumed, and needn't be the stable one, nor switch in practice", "condition": "a bulk crystal strained across its polar axis, by +5% in both directions, with c relaxed, as in a film", "wall": "180° wall on (31-40), an IDB* with a kink every 3½ cells, whose step moves those kinks", "method": "Plane-wave PAW DFT at 0 K, with no applied field and no zero-point energy, in our DFT code, whose builds are named with the runs below. The main method is r²SCAN+rVV10, on whose forces the structures were relaxed. The periodic cell has 140 sites and two walls, and is 28 Å long. Its first two vectors are the single domain's, and its third was free, under that domain's own stress, so that the energies are enthalpies. The two domains were joined at a plane and relaxed, from 3 starts. The learned potential PET-MAD then relaxed 15 shaken or shifted copies of one wall, and DFT tried 1 of the other forms that it found. The step is a climbing elastic band of 7 images, on which one wall moves by 0.81 Å to its next like place, everywhere at once. PET-MAD relaxed 4 starting paths, and DFT 1 of them, with steps that the potential proposed. All that was done again in r²SCAN and PBEsol, each from its own relaxed crystal. The values in LDA and HSE06 are single points on the main method's structures, stretched to each one's own lattice, which tend to agree better than separate relaxations would. Our DFT code's energies are on a 4×2×1 k-mesh through Γ, where the relaxations had it shifted, at a cutoff of 540 eV (510 in HSE06). Its search for lower electronic states was on for each of those points, which were closed shells, without spin. A real wall moves far more easily, by small nuclei and with the help of heat.", "numerical_checks": "In a few early wurtzites and PbTiO₃, VASP's wall energies and barriers on the same structures lay within 3% of these. In 19 walls a search three times as wide changed no energy by over 0.1%, and lowered no barrier by over 3.4 mJ/m² (7%). In short cells of 17 wurtzites and PbTiO₃ the RPA's wall energies lay 3 to 14% over r²SCAN's, and its barriers within 9%. In AgI, CuI and CuBr its energies were 25 to 290% higher, and its barriers up to 41%. In nine fluorites its energies lay within 3%, but for the Pbca wall's, which were about 10 mJ/m² (35 to 71%) lower, and its barriers were up to 54% higher. In longer cells GaN's values moved by under 1%, and the energy and barrier of PbTiO₃'s 90° wall by 1.5 and 11%.", "series": ["The 180° wall on (31-40), an IDB* with a kink every 3½ cells, whose step moves those kinks, in bulk ZnO that is strained across its polar axis, changing the biaxial strain"], "lab_check": "No measured barrier or binding energy was found, nor any directly measured wall energy, so those are unchecked. The main method met five of six marks on walls' structure and gap, which were set beforehand. At GaN's (10-10) wall one domain's Ga layers lie 7.5 pm along c from the other's N layers, against a measured 8 ± 1 (7% less), and the wall expands by 4.7 pm, against 0 ± 4, which is the miss (1.7% of the planes' spacing; Labat et al., doi:10.1021/acsnano.5b03857). That plane is lower than (11-20), as is seen. The gap there is unchanged within 0.4%, where luminescence suggests a fall of 0.55% (arXiv:1607.04036). That met its mark only barely, so small changes of a gap shouldn't be trusted. In GaN with 31% Sc, the steps between facing columns are 2% larger for the metals, and 15% smaller for N, than those imaged in a film that its authors modelled at that share (arXiv:2312.08645).", "wall_energy_mJ_per_m2": {"r²SCAN+rVV10": 125.2, "r²SCAN": 120.2, "PBEsol": 118.3, "LDA": 134.3, "HSE06": 114.6}, "barrier_to_one_step_mJ_per_m2": {"r²SCAN+rVV10": 22.4, "r²SCAN": 24.9, "PBEsol": 25.7, "LDA": 26.7, "HSE06": 27.3}, "agreement": "The methods agree on the sign of the wall's energy, and span 15% of the largest value. The methods agree on the sign of the barrier, and span 18% of the largest value.", "frame": "The wall lies in the xy plane, with the domain A above it and B below, and a step moves it upwards, so that B grows. From the non-polar parent, A's cations are shifted against its anions towards +x, and B's towards −x, and at a 90° wall both towards +z as well. A row is a line of atoms along x.", "in_r²SCAN+rVV10": {"single_domain": {"lattice_Å": {"a": 3.387, "c": 4.867}, "tensile_stress_GPa": {"a": 9.1, "c": 0.0}, "change_of_polarisation_as_the_wall_passes_by_Berry_phases_µC_per_cm2": 122.4}, "expansion_across_the_wall_pm": 4, "offset_of_A's_cation_lattice_from_B's_along_x_and_y_pm": [49, 0], "rows_across_the_wall": {"columns": "element, height above the wall (Å), shift along x (Å) from the middle of its three anions in the basal plane and the two along c", "rows": ["Zn -6.6 -0.426", "Zn -6.4 -0.426", "Zn -5.8 -0.426", "Zn -5.6 -0.426", "Zn -5.0 -0.427", "Zn -4.7 -0.426", "Zn -4.2 -0.427", "Zn -3.9 -0.426", "Zn -3.4 -0.427", "Zn -3.1 -0.417", "Zn -2.6 -0.417", "Zn -2.3 -0.408", "Zn -1.8 -0.312", "Zn -1.5 -0.408", "Zn -0.9 -0.310", "Zn -0.7 -0.301", "Zn -0.1 -0.300", "Zn 0.1 0.300", "Zn 0.7 0.301", "Zn 0.9 0.310", "Zn 1.5 0.408", "Zn 1.8 0.312", "Zn 2.3 0.408", "Zn 2.6 0.417", "Zn 3.1 0.417", "Zn 3.4 0.427", "Zn 3.9 0.426", "Zn 4.2 0.427", "Zn 4.7 0.426", "Zn 5.0 0.427", "Zn 5.6 0.426", "Zn 5.8 0.426", "Zn 6.4 0.426", "Zn 6.6 0.426", "Zn 7.2 0.426"]}, "bonds_and_charges": {"about": "An ion's neighbours are the counter-ions within 1.27 times the mean of its three shortest bonds.", "in_a_domain": {"Zn": {"ions_by_number_of_neighbours": {"4": 2}, "shortest_mean_longest_bond_Å": [2.001, 2.003, 2.007], "least_and_most_Bader_charge": [1.29, 1.29]}, "O": {"least_and_most_Bader_charge": [-1.29, -1.29]}}, "within_2.9_Å_of_the_wall": {"Zn": {"ions_by_number_of_neighbours": {"4": 14}, "shortest_mean_longest_bond_Å": [1.98, 2.008, 2.076], "least_and_most_Bader_charge": [1.29, 1.29]}, "O": {"least_and_most_Bader_charge": [-1.3, -1.29]}}, "the_same_at_the_top_of_the_step": {"Zn": {"ions_by_number_of_neighbours": {"4": 14}, "shortest_mean_longest_bond_Å": [1.974, 2.012, 2.228], "least_and_most_Bader_charge": [1.29, 1.3]}, "O": {"least_and_most_Bader_charge": [-1.3, -1.29]}}}, "step": {"wall's_area_in_the_cell_Å2": 59.4, "images'_energies_meV": [0, 19, 68, 82, 83, 83, 67, 18, 0], "share_of_the_step's_dipole_by_formal_charges": [0.0, 0.11, 0.28, 0.41, 0.5, 0.58, 0.71, 0.89, 1.0], "furthest_move": "Zn, by 0.40 Å", "order": "The cell's 2 moving rows go one after another.", "field_that_would_tilt_every_image_below_the_start_to_first_order_MV_per_cm": 6.5}}, "in_r²SCAN": {"lattice_Å": {"a": 3.398, "c": 4.9}, "tensile_stress_GPa": {"a": 9.3, "c": 0.0}, "change_of_polarisation_as_the_wall_passes_by_Berry_phases_µC_per_cm2": 125.0}, "in_PBEsol": {"lattice_Å": {"a": 3.391, "c": 4.91}, "tensile_stress_GPa": {"a": 9.2, "c": 0.0}, "change_of_polarisation_as_the_wall_passes_by_Berry_phases_µC_per_cm2": 127.5}, "band_edges": {"about": "On the k-mesh, with the potentials lined up in the middles of the domains.", "r²SCAN+rVV10": {"gap_of_a_single_domain_eV": 1.252, "gap_of_the_cell_with_walls_eV": 1.248, "shifts_of_its_valence_and_conduction_edges_eV": [0.01, 0.01]}, "HSE06": {"gap_of_a_single_domain_eV": 2.491, "gap_of_the_cell_with_walls_eV": 2.489, "shifts_of_its_valence_and_conduction_edges_eV": [0.01, 0.01]}}, "structure_in_r²SCAN+rVV10": {"about": "The atoms within 5.5 Å of the plane where the domains were joined, in Å.", "cell": [[4.867, 0.0, 0.0], [0.0, 12.213, 0.0], [0.0, 7.046, 28.56]], "atoms": ["Zn 2.266 2.248 -5.042", "O 0.259 2.249 -5.038", "Zn -0.167 9.293 -4.764", "O 2.693 9.292 -4.767", "Zn 2.265 -1.043 -4.229", "O 0.259 -1.041 -4.223", "Zn -0.167 6.007 -3.954", "O 2.692 6.004 -3.954", "Zn 2.265 7.882 -3.413", "O 0.259 7.884 -3.408", "Zn -0.163 2.717 -3.136", "O 2.692 2.718 -3.143", "Zn 2.270 4.595 -2.594", "O 0.258 4.597 -2.597", "Zn -0.159 -0.571 -2.319", "O 2.691 -0.574 -2.329", "Zn 2.303 1.305 -1.799", "O 0.235 1.307 -1.787", "Zn -0.159 8.358 -1.505", "O 2.691 8.353 -1.513", "Zn 2.304 10.230 -0.980", "O 0.235 10.233 -0.968", "Zn -0.126 5.084 -0.705", "O 2.666 5.071 -0.700", "Zn 2.308 6.942 -0.162", "O 0.233 6.950 -0.151", "Zn 0.277 1.782 0.162", "O 2.352 1.773 0.151", "Zn 2.711 3.640 0.705", "O -0.081 3.653 0.700", "Zn 0.281 10.707 0.980", "O 2.350 10.703 0.969", "Zn 2.744 0.365 1.505", "O -0.107 0.370 1.514", "Zn 0.282 7.419 1.799", "O 2.350 7.416 1.787", "Zn 2.744 9.294 2.320", "O -0.107 9.297 2.330", "Zn 0.315 4.128 2.594", "O 2.326 4.127 2.597", "Zn 2.748 6.007 3.136", "O -0.107 6.005 3.143", "Zn 0.319 0.842 3.413", "O 2.326 0.839 3.409", "Zn 2.752 2.716 3.953", "O -0.108 2.720 3.954", "Zn 0.320 9.766 4.229", "O 2.326 9.764 4.224", "Zn 2.751 11.643 4.765", "O -0.108 11.645 4.768", "Zn 0.319 6.475 5.041", "O 2.326 6.475 5.038"]}, "run_times": ["r²SCAN+rVV10 relaxation of the unit cell in our DFT code, with starts or steps proposed by the learned potential PET-MAD, and its Berry phases, 2 runs (4 atoms): 22 to 25 s each on 8 vCPUs (AMD EPYC).", "r²SCAN+rVV10 relaxations and elastic bands of a clean wall in our DFT code, with starts or steps proposed by the learned potential PET-MAD (140 atoms): 1,549 s on 8 vCPUs (AMD EPYC).", "r²SCAN+rVV10 single points in our DFT code, with a search for lower electronic states (140 atoms): 195 s on 8 vCPUs (AMD EPYC).", "LDA relaxation of the unit cell in our DFT code, with starts or steps proposed by the learned potential PET-MAD, and its Berry phases, 2 runs (4 atoms): 22 to 50 s each on 8 vCPUs (AMD EPYC).", "LDA single points in our DFT code, with a search for lower electronic states (140 atoms): 129 s on 8 vCPUs (AMD EPYC).", "HSE06 relaxation of the unit cell in our DFT code, with starts or steps proposed by the learned potential PET-MAD, 2 runs (4 atoms): 25 to 33 s each on 8 vCPUs (AMD EPYC).", "HSE06 single points in our DFT code, with a search for lower electronic states (140 atoms): 71 s on one H200.", "r²SCAN relaxation of the unit cell in our DFT code, with starts or steps proposed by the learned potential PET-MAD, and its Berry phases, 2 runs (4 atoms): 23 s each on 8 vCPUs (AMD EPYC).", "r²SCAN relaxations and elastic bands of a clean wall in our DFT code, with starts or steps proposed by the learned potential PET-MAD (140 atoms): 1,657 s on 8 vCPUs (AMD EPYC).", "r²SCAN single points in our DFT code, with a search for lower electronic states (140 atoms): 167 s on 8 vCPUs (AMD EPYC).", "PBEsol relaxation of the unit cell in our DFT code, with starts or steps proposed by the learned potential PET-MAD, and its Berry phases, 2 runs (4 atoms): 19 to 27 s each on 8 vCPUs (AMD EPYC).", "PBEsol relaxations and elastic bands of a clean wall in our DFT code, with starts or steps proposed by the learned potential PET-MAD (140 atoms): 1,229 s on 8 vCPUs (AMD EPYC).", "PBEsol single points in our DFT code, with a search for lower electronic states (140 atoms): 143 s on 8 vCPUs (AMD EPYC)."]}